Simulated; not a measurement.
{"formula": "Sr6RhZn2", "space_group": "P2_1/c", "property": "relaxed structure and formation energy", "method": {"name": "r²SCAN", "program": "dft", "known_error": "On alloys and other crystals with few anions or none in our tests, it missed measured formation enthalpies by 0.05 eV per atom and volumes by 1.5% on average. Its competing phases and elements may have used any of our builds. Put on one zero, their energies agreed within 0.13 meV per atom in nine of ten, but about one magnetic run in fifty ended in another state."}, "notes": ["A learned potential took the relaxation's first steps, and DFT finished it. No distortion of lower symmetry was looked for, except any that an order of spins or orbitals brings, so the crystal may be unstable against one.", "The hull is built from a list of measured and predicted phases of these elements, in the same method. Most of those were relaxed by a learned potential and then loosely by DFT, which in a few left the potential's cell as it was.", "In our tests the cohesive energies of 22 transition metals missed by 0.4 eV per atom on average, and a compound carries its elements' errors in proportion.", "The states at the Fermi level are averaged over about 0.1 eV.", "A label such as Sr1 counts that element's sites, in the structure's order.", "The formation energy is relative to fcc Sr (ferromagnetic in r²SCAN, unlike the real metal; the moments lower that metal by about 8 meV per Sr atom), fcc Rh and hcp Zn.", "Our list of phases has no other structure of this formula, so none was compared."], "caution": "Some of these results are doubtful; see the notes after them.", "values": {"formation_energy_eV_per_atom": -0.14, "energy_above_hull_meV_per_atom": 71, "cohesive_energy_eV_per_atom": 2.27, "band_gap_eV": 0.0, "states_at_fermi_level_per_eV_per_atom": 0.72, "unenhanced_sommerfeld_coefficient_mJ_per_K2_per_mol_of_atoms": 1.69, "density_g_per_cm3": 3.59, "volume_Å3_per_atom": 39.06, "magnetic_order": "ferromagnetic", "kind_of_order_is_decided_in_this_method": true, "net_moment_μB_per_formula_unit": 0.44, "dimensions_of_bonding": 3, "is_polar": false, "nearest_neighbours_Å": {"Sr–Rh": 2.89, "Sr–Zn": 3.3}, "neighbours": {"Sr1": "1 Rh at 2.92 Å and 2 Zn at 3.30 and 3.36 Å", "Sr2": "1 Rh at 2.94 Å and 3 Zn (1 at 3.39, 1 at 3.47 and 1 at 3.76 Å)", "Sr3": "1 Rh at 2.89 Å, 3 Zn (1 at 3.35, 1 at 3.40 and 1 at 4.02 Å) and 7 Sr at 4.02 to 4.25 Å", "Rh": "6 Sr (2 at 2.89, 2 at 2.92 and 2 at 2.94 Å) [octahedron]", "Zn": "8 Sr at 3.30 to 4.02 Å"}, "lowest_mixture_of_other_formulas": [{"formula": "Sr2RhZn", "space_group": "R3m", "share_of_atoms": 0.444, "formation_energy_eV_per_atom": -0.373, "structure_is_from": "Alexandria"}, {"formula": "Sr", "share_of_atoms": 0.333}, {"formula": "SrZn", "space_group": "Pnma", "share_of_atoms": 0.222, "formation_energy_eV_per_atom": -0.201, "structure_is_from": "the Materials Project"}], "energy_above_that_mixture_meV_per_atom": 71}, "structure": {"cell": {"a": 7.401, "b": 8.502, "c": 13.468, "beta": 123.94}, "sites": [["Sr", "4e", 0.1094, 0.0335, 0.2434], ["Sr", "4e", 0.218, 0.6924, 0.0612], ["Sr", "4e", 0.392, 0.166, 0.0638], ["Rh", "2a", 0, 0, 0], ["Zn", "4e", 0.2953, 0.1153, 0.741]], "relaxed_in": "r²SCAN", "before_relaxation": {"source": "a guess, made by putting other elements into a known structure and scaling its cell", "space_group": "P2_1/c", "cell": {"a": 7.519, "b": 8.466, "c": 13.186, "beta": 123.2}, "sites": [["Sr", "4e", 0.1135, 0.0304, 0.2452], ["Sr", "4e", 0.2216, 0.6971, 0.0624], ["Sr", "4e", 0.3774, 0.1689, 0.0595], ["Rh", "2a", 0, 0, 0], ["Zn", "4e", 0.3011, 0.1139, 0.7515]]}}, "notes_on_the_results": {"notes": ["DFT often gives a metal weak moments that the real one lacks, so this one's may not be real."]}, "run_times": {"relaxation_and_ground_state": ["The learned potential PET-MAD, first guess at the structure, which DFT may not use (18 atoms): 16 s on 4 vCPUs (AMD EPYC).", "r²SCAN single point (18 atoms, 18 k-points, spin-polarised): 3.2 min on 4 vCPUs (Intel Xeon).", "r²SCAN single point, 9 runs (light settings): from 10 s (18 atoms, 48 k-points) to 4.7 min (36 atoms, 24 k-points, spin-polarised) on 16 vCPUs (Intel Xeon), summing to 20 min.", "r²SCAN relaxation, 3 runs (18 atoms): from 53 s (140 k-points, 4 steps) to 3.8 min (140 k-points, spin-polarised, 2 steps) on 16 vCPUs (Intel Xeon), summing to 7.3 min.", "r²SCAN single point with band energies (18 atoms, 140 k-points, bands at 119 k-points, spin-polarised): 5.2 min on 16 vCPUs (Intel Xeon).", "Together these used 8.9 vCPU-hours."]}}